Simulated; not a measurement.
{"series": "A vacancy of O, in a stack of amorphous SiO₂ between Mo(110) electrodes with 1.8 more O per nm², by its depth", "what_changes": "its depth", "about": "These values are gathered from the members' own records, and the series may have further members that aren't given here. A pair of members is compared in the methods that have both. The methods disagree on it if two put it in opposite orders, each by more than any stated margin, and it's otherwise too close to tell if one is within that margin. Signs are counted likewise. A percentage is null where the mean size is within the margin. Agreement between methods doesn't show that they're right.", "quantities": [{"quantity": "the formation energy at the electrode's Fermi level, with atoms from their elements, in eV", "methods_and_checks": ["Plane-wave PAW DFT, with waves that fade out about a cutoff of 510 eV and end at 561, a shifted 2×2×1 k-mesh and 0.2 eV of Gaussian smearing, extrapolated to none. The meta-GGA r²SCAN relaxed all the atoms, and so did the screened hybrid HSE06 for a defect that was put over 3.5 Å into the oxide. The other values, with the meta-GGA LAK's and the GGA PBEsol's, are single points on r²SCAN's structures. Each functional's last run had a search for lower electronic states, and a free spin unless a note says otherwise. A hybrid gives the oxide the widest gap of these, and is the least suited to the metal. Against 10 measured barriers for electrons, in stacks with stoichiometric interfaces, HSE06 was 1.34 eV off on average (42% of their size), mostly too low. That failed our check, as it did no better between like cases than predicting no change. Against 8 measured barriers for electrons, in stacks with oxidised interfaces, HSE06 was 0.80 eV off on average (25% of their size), mostly too low. That failed our check, as it did no better between like cases than predicting no change. A defect's shift of the barrier had the measured sign in 9 of 9 cases in HSE06, as a median over sites, though 7 of those medians were under 0.1 eV. No formation energy or size of a shift was checked. The members also differ in their sites' own bonding. The cell is neutral, so any charge on the defect comes from the electrodes, whose Fermi level sets it. Every value is for this cell's 8.9 × 10¹³ defects per cm², with no correction to a lone defect. Inside the oxide that density favours smaller charges, lowers a positive defect's levels and raises a negative one's. No value has vibrations or temperature. "], "members": [{"member": "1.7 Å from the electrode's outer plane at interface 1, where O193 had two Mo and one Si", "note": "It's only metastable here: a relaxation in which the vacancy hopped or its surroundings rebonded gave a lower formation energy, of about 3.64 eV in r²SCAN. In r²SCAN the bonding also changed over 5 Å from the defect (Mo7–O154 and Mo11–O122), which is particular to this model, and the bands' shifts include that dipole. ", "HSE06": 4.22, "LAK": 4.4, "r²SCAN": 4.49, "PBEsol": 4.26}, {"member": "3.6 Å from the electrode's outer plane at interface 1, in the amorphous SiO₂, where O163 had two Si", "note": "In r²SCAN the bonding also changed over 5 Å from the defect (Mo7–O154 and Mo11–O122), which is particular to this model, and the bands' shifts include that dipole. ", "HSE06": 5.88, "LAK": 5.82, "r²SCAN": 5.95}, {"member": "5.6 Å from the electrode's outer plane at interface 1, in the amorphous SiO₂, where O153 had two Si", "note": "Its charge state is 0 in HSE06, LAK and r²SCAN. In HSE06 and r²SCAN the bonding also changed over 5 Å from the defect (Mo70–O207 and Mo7–O154), which is particular to this model, and the bands' shifts include that dipole. ", "HSE06": 5.53, "LAK": 5.6, "r²SCAN": 5.71}, {"member": "8.1 Å from the electrode's outer plane at interface 1, in the amorphous SiO₂, where O136 had two Si", "note": "Its charge state is 0 in HSE06, LAK and r²SCAN.", "HSE06": 5.49, "LAK": 5.33, "r²SCAN": 5.58}, {"member": "9.2 Å from the electrode's outer plane at interface 1, in the amorphous SiO₂, where O103 had two Si", "note": "Its charge state is 0 in HSE06, LAK and r²SCAN. In r²SCAN the bonding also changed over 5 Å from the defect (Mo7–O154 and Mo11–O122), which is particular to this model, and the bands' shifts include that dipole. ", "HSE06": 6.29, "LAK": 6.17, "r²SCAN": 6.35}, {"member": "7.7 Å from the electrode's outer plane at interface 2, in the amorphous SiO₂, where O172 had two Si", "note": "Its charge state is 0 in HSE06, LAK and r²SCAN. In HSE06 and r²SCAN the bonding also changed over 5 Å from the defect (Si86–O149 and Mo7–O154), which is particular to this model, and the bands' shifts include that dipole. ", "HSE06": 5.25, "LAK": 5.3, "r²SCAN": 5.35}, {"member": "6.1 Å from the electrode's outer plane at interface 2, in the amorphous SiO₂, where O102 had two Si", "note": "Its charge state is 0 in HSE06, LAK and r²SCAN. In r²SCAN the bonding also changed over 5 Å from the defect (Mo7–O154 and Mo11–O122), which is particular to this model, and the bands' shifts include that dipole. ", "HSE06": 4.87, "LAK": 4.8, "r²SCAN": 4.98}, {"member": "3.6 Å from the electrode's outer plane at interface 2, in the amorphous SiO₂, where O209 had two Si", "note": "In HSE06 the bonding also changed over 5 Å from the defect (Mo11–O122), which is particular to this model, and the bands' shifts include that dipole. The barrier's shift is this form's, and not the defect's in general. In r²SCAN another form, in which no atom has left its site, is 0.46 eV higher, and at this cell's density shifts it by +0.16 eV instead of +0.00. ", "HSE06": 5.14, "LAK": 5.25, "r²SCAN": 5.27}, {"member": "1.6 Å from the electrode's outer plane at interface 2, where O115 had three Mo and one Si", "note": "It's only metastable here: a relaxation in which the vacancy hopped or its surroundings rebonded gave a lower formation energy, of about 4.21 eV in r²SCAN. The barrier's shift is this form's, and not the defect's in general. In r²SCAN another form, in which no atom has left its site, is 0.47 eV higher, and at this cell's density shifts it by +0.20 eV instead of +0.09. ", "HSE06": 4.24, "LAK": 4.81, "r²SCAN": 4.48, "PBEsol": 4.08}], "agreement": {"margin": 0.05, "all methods": {"on_each_member's_sign": {"agree": 9, "disagree": 0}, "on_each_pair's_order": {"agree": 31, "disagree": 1, "too_close_to_tell": 4}}, "LAK against HSE06": {"on_each_member's_sign": {"agree": 9, "disagree": 0}, "on_each_pair's_order": {"agree": 31, "disagree": 0, "too_close_to_tell": 5}, "mean_difference": 0.0633, "mean_absolute_difference_as_percent_of_the_mean_size": 3.0, "mean_absolute_difference_in_changes_between_members_as_percent_of_their_mean_size": 29.0}, "r²SCAN against HSE06": {"on_each_member's_sign": {"agree": 9, "disagree": 0}, "on_each_pair's_order": {"agree": 34, "disagree": 0, "too_close_to_tell": 2}, "mean_difference": 0.139, "mean_absolute_difference_as_percent_of_the_mean_size": 2.7, "mean_absolute_difference_in_changes_between_members_as_percent_of_their_mean_size": 10.5}, "PBEsol against HSE06": {"on_each_member's_sign": {"agree": 2, "disagree": 0}, "on_each_pair's_order": {"agree": 0, "disagree": 0, "too_close_to_tell": 1}, "mean_difference": -0.06, "mean_absolute_difference_as_percent_of_the_mean_size": 2.4, "mean_absolute_difference_in_changes_between_members_as_percent_of_their_mean_size": null}}}, {"quantity": "the shift of the electron barrier at the nearer interface, in eV", "methods_and_checks": ["Plane-wave PAW DFT, with waves that fade out about a cutoff of 510 eV and end at 561, a shifted 2×2×1 k-mesh and 0.2 eV of Gaussian smearing, extrapolated to none. The meta-GGA r²SCAN relaxed all the atoms, and so did the screened hybrid HSE06 for a defect that was put over 3.5 Å into the oxide. The other values, with the meta-GGA LAK's and the GGA PBEsol's, are single points on r²SCAN's structures. Each functional's last run had a search for lower electronic states, and a free spin unless a note says otherwise. A hybrid gives the oxide the widest gap of these, and is the least suited to the metal. Against 10 measured barriers for electrons, in stacks with stoichiometric interfaces, HSE06 was 1.34 eV off on average (42% of their size), mostly too low. That failed our check, as it did no better between like cases than predicting no change. Against 8 measured barriers for electrons, in stacks with oxidised interfaces, HSE06 was 0.80 eV off on average (25% of their size), mostly too low. That failed our check, as it did no better between like cases than predicting no change. A defect's shift of the barrier had the measured sign in 9 of 9 cases in HSE06, as a median over sites, though 7 of those medians were under 0.1 eV. No formation energy or size of a shift was checked. The members also differ in their sites' own bonding. The cell is neutral, so any charge on the defect comes from the electrodes, whose Fermi level sets it. Every value is for this cell's 8.9 × 10¹³ defects per cm², with no correction to a lone defect. Inside the oxide that density favours smaller charges, lowers a positive defect's levels and raises a negative one's. No value has vibrations or temperature. "], "members": [{"member": "1.7 Å from the electrode's outer plane at interface 1, where O193 had two Mo and one Si", "note": "It's only metastable here: a relaxation in which the vacancy hopped or its surroundings rebonded gave a lower formation energy, of about 3.64 eV in r²SCAN. In r²SCAN the bonding also changed over 5 Å from the defect (Mo7–O154 and Mo11–O122), which is particular to this model, and the bands' shifts include that dipole. ", "HSE06": 0.15, "LAK": 0.15, "r²SCAN": 0.14, "PBEsol": 0.14}, {"member": "3.6 Å from the electrode's outer plane at interface 1, in the amorphous SiO₂, where O163 had two Si", "note": "In r²SCAN the bonding also changed over 5 Å from the defect (Mo7–O154 and Mo11–O122), which is particular to this model, and the bands' shifts include that dipole. ", "HSE06": -0.01, "LAK": -0.07, "r²SCAN": -0.06}, {"member": "3.6 Å from the electrode's outer plane at interface 2, in the amorphous SiO₂, where O209 had two Si", "note": "In HSE06 the bonding also changed over 5 Å from the defect (Mo11–O122), which is particular to this model, and the bands' shifts include that dipole. The barrier's shift is this form's, and not the defect's in general. In r²SCAN another form, in which no atom has left its site, is 0.46 eV higher, and at this cell's density shifts it by +0.16 eV instead of +0.00. ", "HSE06": 0.05, "LAK": 0.03, "r²SCAN": 0.0}, {"member": "1.6 Å from the electrode's outer plane at interface 2, where O115 had three Mo and one Si", "note": "It's only metastable here: a relaxation in which the vacancy hopped or its surroundings rebonded gave a lower formation energy, of about 4.21 eV in r²SCAN. The barrier's shift is this form's, and not the defect's in general. In r²SCAN another form, in which no atom has left its site, is 0.47 eV higher, and at this cell's density shifts it by +0.20 eV instead of +0.09. ", "HSE06": 0.1, "LAK": 0.12, "r²SCAN": 0.09, "PBEsol": 0.06}], "agreement": {"margin": 0.02, "all methods": {"on_each_member's_sign": {"agree": 2, "disagree": 0, "too_close_to_tell": 2}, "on_each_pair's_order": {"agree": 6, "disagree": 0}}, "LAK against HSE06": {"on_each_member's_sign": {"agree": 3, "disagree": 0, "too_close_to_tell": 1}, "on_each_pair's_order": {"agree": 6, "disagree": 0}, "mean_difference": -0.015, "mean_absolute_difference_as_percent_of_the_mean_size": 32.3, "mean_absolute_difference_in_changes_between_members_as_percent_of_their_mean_size": 49.1}, "r²SCAN against HSE06": {"on_each_member's_sign": {"agree": 2, "disagree": 0, "too_close_to_tell": 2}, "on_each_pair's_order": {"agree": 6, "disagree": 0}, "mean_difference": -0.03, "mean_absolute_difference_as_percent_of_the_mean_size": 38.7, "mean_absolute_difference_in_changes_between_members_as_percent_of_their_mean_size": 30.2}, "PBEsol against HSE06": {"on_each_member's_sign": {"agree": 2, "disagree": 0}, "on_each_pair's_order": {"agree": 1, "disagree": 0}, "mean_difference": -0.025, "mean_absolute_difference_as_percent_of_the_mean_size": 20.0, "mean_absolute_difference_in_changes_between_members_as_percent_of_their_mean_size": 60.0}}}]}